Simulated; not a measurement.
{"material": "amorphous SiO₂/largely crystalline HfO₂ with an oxide layer of 75% Ti and 25% Mo", "family": "dipole layers between amorphous silica and largely crystalline hafnia", "design": {"dopant": "Ti", "codopant": "Mo", "share": 25}, "added_cations_1e14_per_cm2": {"Mo": 1.81, "Ti": 5.44}, "method": "Learned potentials made this structure. NEP89 quenched the two films, and PET-MAD relaxed them, and then, with every mass set to 25 u, melted the middle of the stack at 5000 K, held it at 3200 K for 4.5 ps, cooled it to 1400 K in 9 ps and then to 100 K, and relaxed it. r²SCAN at 500 eV (PAW, Γ point, dipole correction) then relaxed it for up to 12 steps, towards 0.12 eV/Å. Atoms tagged 0 stayed where the potentials put them, and those tagged 2 moved as one body. The undoped stacks' and crystalline oxides' values were calculated beforehand in the DFT code, with the same PAW files. A threshold shift is the vacuum step of a blank, which is the same stack with a layer of HfO₂, less this stack's.", "check_against_measurements": "This method missed its check: for six elements, differences between mean shifts were 0.32 V off, where 0.25 was allowed and predicting no change gives 0.44. That supports a large change's direction, and not its size. The other quantities are unchecked. No measured shift was compared for Mo. Measured with Ti alone, in other stacks: about +0.25 V for 1 nm of its oxide (Maeng et al., Applied Physics Letters 96, 082905, 2010).", "limits": "There is no silicon channel, gate metal or fixed charge, and the layer was put at the interface by hand. The potentials have no explicit long-range electrostatics. PET-MAD's energies favour large dipoles more than r²SCAN's do, so it probably exaggerates differences between layers. The slab's free faces can set its gap. The melt's height is fixed by an assumed volume for each oxide, which the added thickness mostly repeats.", "note": "This is one small glass. Its step scatters from glass to glass by 0.6 to 1.2 V, depending on the layer, so only the mean of many is a prediction. A state's shares are as the DFT code divides it among the atoms, and another division would give other shares.", "zero_of_the_shifts": "The blank only adds HfO₂ to HfO₂, which should shift nothing, yet its vacuum step lies 0.26 ± 0.05 V from that of the stack with no layer, for an unknown cause. So the zero of these shifts is unsure by about that much, and those from the blank were mostly more negative than the measured ones. This layer's mean shift is negative from the blank and positive from the stack with no layer, so the calculation doesn't show which way it moves a threshold.", "threshold_shift_of_all_cells_V": {"mean": -0.128, "standard_error": 0.061, "cells": 125, "mean_from_the_stack_with_no_layer": 0.131}, "r2SCAN": {"vacuum_step_hafnia_less_silica_eV": -1.194, "slab_gap_eV": 2.605, "highest_filled_state_shares": {"O": 0.95, "Si": 0.0, "Hf": 0.05, "Ti": 0.0, "Mo": 0.0}, "lowest_empty_state_shares": {"O": 0.32, "Si": 0.0, "Hf": 0.03, "Ti": 0.25, "Mo": 0.4}, "threshold_shift_V": -0.502, "largest_force_left_eV_per_angstrom": 0.1, "dopants": {"Mo": {"effective_coordination_number": 4.0, "oxygen_bond_angstrom": 1.771, "share_of_its_oxygens_on_Si": 0.0, "share_of_its_oxygens_on_Hf": 0.5}, "Ti": {"effective_coordination_number": 4.39, "oxygen_bond_angstrom": 1.874, "share_of_its_oxygens_on_Si": 0.05, "share_of_its_oxygens_on_Hf": 0.59}}, "Si_O_Si_bridges": 47, "oxygens_on_one_Si": 2, "O_O_bonds": 0}, "structure_from_the_learned_potentials": {"cell_angstrom": [10.5, 10.5, 29.0], "elements": "O O O O O Si Si O O O O O O O Si O O Si O O O Si Si Si Si O O Si O O O Si O Si O O O O O O O Si O O O Si O Si O O Si Si O O Si O Si O O Si Si O O O Si O Si O O Si O Si O O O O Hf Hf O Hf Hf O O O O O O O O Hf O O Hf Hf O Hf O Hf Hf O O O Hf O Hf Hf O Hf O Hf O O O O Hf O Hf Hf O Hf O Hf O Hf O O O O O O O O O O O O O O O Hf Hf Hf O O O O O Ti O Ti O O Ti Mo O O O O O Ti O O Mo O O O O O Ti Ti", "tags": "00010000110000011110000101110100111110010010011010111110110100111001111021121221221111122221212221111121122211212212122211121112221211222121211211111111111111111111111111", "positions_angstrom": [[8.595, 2.858, 5.004], [7.49, 2.323, 7.315], [4.572, 2.184, 7.599], [4.415, 6.309, 11.867], [8.938, 7.068, 8.256], [7.246, 3.088, 5.906], [4.482, 1.883, 6.01], [7.182, 4.684, 6.188], [7.931, 3.005, 11.345], [4.699, 0.142, 9.301], [0.291, 10.341, 7.669], [3.583, 8.041, 5.553], [9.866, 8.601, 5.963], [5.073, 6.066, 6.117], [10.054, 2.414, 5.607], [9.92, 4.661, 11.426], [1.897, 5.659, 11.828], [4.531, 1.753, 9.167], [3.108, 2.13, 9.876], [5.875, 2.416, 5.326], [7.478, 7.368, 6.154], [3.532, 6.531, 6.157], [8.811, 2.454, 8.237], [4.479, 7.922, 11.587], [6.568, 6.095, 6.691], [8.832, 3.822, 9.075], [2.31, 9.809, 10.175], [2.599, 2.338, 11.431], [2.935, 6.519, 7.677], [3.441, 5.037, 9.735], [10.207, 0.818, 5.269], [3.209, 9.513, 6.14], [3.544, 3.63, 11.888], [10.061, 8.803, 11.472], [0.76, 9.576, 12.257], [2.869, 0.88, 12.207], [8.992, 1.154, 9.164], [2.65, 5.409, 5.343], [6.499, 6.269, 8.312], [5.791, 2.351, 10.012], [4.184, 0.282, 5.765], [2.167, 3.931, 5.884], [0.952, 5.665, 9.402], [8.343, 9.506, 7.782], [10.048, 2.59, 7.217], [7.659, 6.842, 9.289], [0.216, 4.35, 14.298], [9.527, 10.202, 8.679], [7.813, 5.724, 10.463], [0.786, 3.398, 5.181], [3.373, 5.146, 11.359], [2.294, 9.901, 11.802], [9.945, 9.394, 9.981], [4.283, 8.156, 9.978], [0.542, 5.811, 10.978], [2.064, 4.099, 7.518], [3.604, 9.455, 9.262], [3.293, 8.735, 12.36], [1.741, 9.798, 5.545], [8.559, 4.286, 10.579], [8.673, 8.107, 6.987], [3.147, 9.31, 7.743], [10.372, 7.228, 11.328], [5.882, 8.602, 12.083], [7.197, 9.201, 11.327], [3.262, 2.797, 5.479], [2.335, 5.307, 8.589], [7.303, 8.261, 9.995], [7.074, 0.317, 11.142], [6.681, 1.908, 11.311], [8.591, 8.982, 12.173], [0.245, 10.005, 6.079], [3.908, 2.659, 23.929], [4.997, 2.592, 20.267], [7.476, 4.477, 18.323], [1.467, 2.658, 23.989], [9.0, 0.986, 19.74], [2.616, 4.408, 23.564], [9.116, 7.907, 21.975], [1.14, 9.589, 18.768], [0.028, 6.157, 22.465], [9.157, 9.662, 23.925], [4.979, 6.101, 20.356], [2.489, 2.408, 19.664], [7.728, 9.823, 19.792], [5.003, 7.845, 18.531], [4.482, 2.052, 16.399], [9.156, 2.662, 23.928], [6.715, 2.66, 23.982], [2.615, 0.907, 23.563], [6.396, 0.91, 22.164], [5.985, 4.73, 14.224], [7.862, 4.409, 23.556], [3.56, 4.308, 19.81], [1.467, 9.656, 23.988], [0.03, 2.659, 22.459], [9.119, 0.916, 21.971], [0.859, 2.874, 18.403], [3.792, 0.829, 19.844], [8.054, 1.459, 17.911], [2.463, 9.67, 20.268], [5.056, 9.578, 20.307], [2.616, 7.906, 23.565], [3.001, 0.124, 17.99], [1.039, 6.246, 18.6], [5.278, 6.16, 22.455], [6.392, 4.41, 22.165], [7.863, 7.908, 23.557], [6.931, 2.794, 16.044], [6.385, 2.736, 18.548], [3.868, 0.91, 21.977], [10.228, 9.691, 20.333], [6.716, 6.16, 23.98], [3.909, 9.662, 23.934], [8.877, 7.958, 19.837], [3.867, 7.914, 21.978], [3.566, 7.847, 19.922], [7.865, 0.91, 23.554], [1.144, 0.908, 22.173], [0.031, 9.657, 22.458], [7.724, 6.194, 20.179], [8.827, 4.472, 19.877], [0.873, 1.641, 14.161], [5.278, 2.659, 22.456], [7.698, 2.645, 20.094], [2.941, 0.078, 15.373], [10.248, 2.75, 20.206], [1.142, 4.41, 22.178], [1.469, 6.157, 23.996], [3.912, 6.16, 23.932], [7.425, 7.858, 18.346], [6.717, 9.66, 23.983], [2.486, 6.126, 20.127], [10.253, 6.205, 20.29], [9.113, 4.415, 21.972], [3.865, 4.413, 21.975], [9.157, 6.159, 23.936], [10.121, 4.601, 18.297], [1.144, 7.904, 22.176], [5.527, 2.568, 14.57], [5.278, 9.66, 22.459], [6.234, 6.11, 18.758], [5.596, 0.445, 14.714], [6.394, 7.91, 22.166], [6.73, 7.734, 14.544], [3.496, 2.837, 14.251], [5.428, 0.756, 18.46], [10.3, 2.983, 13.231], [2.262, 7.911, 18.324], [6.217, 9.305, 18.737], [4.997, 4.356, 18.427], [8.218, 0.024, 15.505], [4.392, 0.332, 16.755], [2.363, 1.74, 15.095], [0.159, 0.863, 18.408], [5.861, 6.135, 16.61], [9.922, 2.916, 16.546], [1.868, 2.41, 16.616], [0.721, 6.003, 16.501], [6.727, 9.651, 15.184], [2.137, 4.485, 18.342], [8.445, 5.628, 15.546], [6.758, 6.04, 15.151], [1.051, 2.645, 11.716], [5.945, 2.149, 12.701], [5.856, 9.497, 16.785], [8.87, 2.362, 14.067], [10.272, 8.033, 18.401], [8.49, 1.858, 16.052], [10.112, 4.786, 16.013]]}, "structure_after_r2SCAN": {"cell_angstrom": [10.5, 10.5, 29.0], "elements": "O O O O O Si Si O O O O O O O Si O O Si O O O Si Si Si Si O O Si O O O Si O Si O O O O O O O Si O O O Si O Si O O Si Si O O Si O Si O O Si Si O O O Si O Si O O Si O Si O O O O Hf Hf O Hf Hf O O O O O O O O Hf O O Hf Hf O Hf O Hf Hf O O O Hf O Hf Hf O Hf O Hf O O O O Hf O Hf Hf O Hf O Hf O Hf O O O O O O O O O O O O O O O Hf Hf Hf O O O O O Ti O Ti O O Ti Mo O O O O O Ti O O Mo O O O O O Ti Ti", "tags": "00010000110000011110000101110100111110010010011010111110110100111001111021121221221111122221212221111121122211212212122211121112221211222121211211111111111111111111111111", "positions_angstrom": [[8.595, 2.858, 5.004], [7.49, 2.323, 7.315], [4.572, 2.184, 7.599], [4.471, 6.228, 11.829], [8.938, 7.068, 8.256], [7.246, 3.088, 5.906], [4.482, 1.883, 6.01], [7.182, 4.684, 6.188], [7.983, 2.962, 11.298], [4.732, 0.11, 9.274], [0.291, 10.341, 7.669], [3.583, 8.041, 5.553], [9.866, 8.601, 5.963], [5.073, 6.066, 6.117], [10.054, 2.414, 5.607], [10.009, 4.66, 11.328], [1.934, 5.623, 11.817], [4.566, 1.72, 9.16], [3.147, 2.1, 9.884], [5.875, 2.416, 5.326], [7.478, 7.368, 6.154], [3.532, 6.531, 6.157], [8.811, 2.454, 8.237], [4.536, 7.844, 11.57], [6.568, 6.095, 6.691], [8.846, 3.827, 9.05], [2.347, 9.734, 10.16], [2.714, 2.233, 11.46], [2.935, 6.519, 7.677], [3.425, 4.955, 9.735], [10.207, 0.818, 5.269], [3.209, 9.513, 6.14], [3.554, 3.57, 11.952], [10.106, 8.818, 11.48], [0.814, 9.61, 12.25], [3.082, 0.759, 12.15], [9.003, 1.156, 9.159], [2.65, 5.409, 5.343], [6.499, 6.269, 8.312], [5.822, 2.306, 10.015], [4.184, 0.282, 5.765], [2.167, 3.931, 5.884], [0.983, 5.745, 9.382], [8.343, 9.506, 7.782], [10.048, 2.59, 7.217], [7.676, 6.798, 9.297], [0.678, 3.874, 14.443], [9.527, 10.202, 8.679], [7.839, 5.682, 10.464], [0.786, 3.398, 5.181], [3.396, 5.078, 11.363], [2.37, 9.825, 11.781], [9.947, 9.409, 9.994], [4.35, 8.121, 9.962], [0.584, 5.826, 10.964], [2.064, 4.099, 7.518], [3.65, 9.413, 9.25], [3.314, 8.618, 12.332], [1.741, 9.798, 5.545], [8.627, 4.258, 10.579], [8.673, 8.107, 6.987], [3.147, 9.31, 7.743], [10.448, 7.253, 11.352], [5.931, 8.519, 12.101], [7.238, 9.148, 11.342], [3.262, 2.797, 5.479], [2.335, 5.307, 8.589], [7.352, 8.208, 10.02], [7.143, 0.237, 11.033], [6.78, 1.83, 11.255], [8.638, 8.967, 12.213], [0.245, 10.005, 6.079], [4.614, 2.071, 24.017], [5.708, 2.012, 20.358], [8.191, 3.913, 18.422], [2.172, 2.071, 24.078], [9.713, 0.401, 19.848], [3.321, 3.82, 23.652], [9.822, 7.32, 22.063], [1.836, 8.998, 18.871], [0.733, 5.569, 22.553], [9.862, 9.075, 24.013], [5.699, 5.534, 20.422], [3.209, 1.81, 19.75], [8.436, 9.239, 19.861], [5.714, 7.311, 18.583], [5.161, 1.412, 16.346], [9.862, 2.074, 24.016], [7.42, 2.072, 24.07], [3.32, 0.32, 23.651], [7.101, 0.322, 22.252], [6.9, 4.202, 14.334], [8.567, 3.822, 23.644], [4.289, 3.728, 19.902], [2.172, 9.068, 24.076], [0.735, 2.072, 22.547], [9.824, 0.328, 22.06], [1.584, 2.276, 18.512], [4.511, 0.251, 19.942], [8.76, 0.841, 18.048], [3.176, 9.095, 20.354], [5.785, 9.011, 20.378], [3.321, 7.319, 23.653], [3.69, -0.474, 18.063], [1.769, 5.663, 18.715], [5.983, 5.572, 22.543], [7.097, 3.822, 22.254], [8.568, 7.321, 23.645], [7.578, 2.231, 16.31], [7.113, 2.165, 18.623], [4.574, 0.322, 22.066], [10.93, 9.097, 20.426], [7.421, 5.573, 24.069], [4.614, 9.074, 24.023], [9.573, 7.38, 19.921], [4.572, 7.326, 22.066], [4.292, 7.279, 20.006], [8.57, 0.322, 23.643], [1.849, 0.321, 22.262], [0.736, 9.07, 22.546], [8.428, 5.629, 20.249], [9.537, 3.897, 19.971], [1.575, 1.194, 14.347], [5.983, 2.072, 22.544], [8.42, 2.071, 20.185], [3.729, -0.43, 15.335], [10.967, 2.175, 20.296], [1.847, 3.823, 22.266], [2.174, 5.57, 24.084], [4.617, 5.572, 24.02], [8.131, 7.294, 18.407], [7.422, 9.073, 24.071], [3.212, 5.554, 20.222], [10.963, 5.604, 20.381], [9.819, 3.828, 22.061], [4.57, 3.826, 22.063], [9.862, 5.571, 24.025], [10.832, 4.012, 18.37], [1.849, 7.316, 22.264], [6.296, 2.084, 14.653], [5.983, 9.073, 22.548], [6.945, 5.54, 18.818], [6.67, 0.033, 14.55], [7.099, 7.323, 22.254], [7.513, 7.245, 14.566], [4.215, 2.44, 14.365], [6.098, 0.207, 18.51], [10.823, 2.374, 13.571], [2.974, 7.33, 18.426], [6.936, 8.748, 18.768], [5.705, 3.778, 18.498], [9.076, -0.592, 15.711], [5.048, -0.287, 16.845], [3.165, 1.269, 15.193], [0.878, 0.28, 18.517], [6.532, 5.642, 16.671], [10.61, 2.318, 16.633], [2.629, 1.845, 16.74], [1.477, 5.412, 16.618], [7.583, 9.165, 15.182], [2.845, 3.894, 18.469], [9.162, 5.244, 15.843], [7.519, 5.581, 15.266], [1.147, 2.402, 11.843], [6.143, 1.947, 12.702], [6.561, 9.007, 16.751], [9.263, 1.792, 14.23], [10.976, 7.436, 18.501], [9.156, 1.282, 16.21], [10.77, 4.266, 16.222]]}, "run_times": ["melt and quench of 2 cells with the learned potential PET-MAD, 64 runs (170 atoms): 2,052 to 5,872 s each on 4 vCPUs (AMD EPYC, Intel Xeon).", "r²SCAN relaxation, 127 runs (170 atoms): 117 to 719 s each on 16 vCPUs (AMD EPYC, Intel Xeon).", "HSE06 single point, 4 runs (170 atoms): 478 to 1,026 s each on 16 vCPUs (AMD EPYC, Intel Xeon)."]}